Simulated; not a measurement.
{"formula": "Li6OsO6", "space_group": "R-3", "property": "Bader charges", "method": {"name": "r²SCAN, with Bader's analysis of the density", "program": "our DFT code", "known_error": "In our tests on over 100 crystals, our DFT code's and VASP's mean charges of an element differed by 0.01 e in the median, and by about 0.3 e at most, in perchlorates, where our DFT code's match a calculation with all the electrons."}, "notes": ["Sites are numbered by element in the order of the structure's list, and are given only where an element's atoms differ by 0.05 e or more.", "A range is over the atoms of one site, which the magnetic order or its distortion makes unlike.", "A Bader charge is not an oxidation state: in a salt it's usually smaller, and in an alloy it also counts how the atoms share the space.", "Our own script averages the atoms' charges, and gives any maximum of the density on a bond between two like atoms of a non-metal or metalloid to those atoms.", "The values leave out spin–orbit coupling.", "The remaining notes are on the crystal's structure and ground state.", "The magnetic orders were compared without spin–orbit coupling, which is strong on Os, and can change which is lowest.", "r²SCAN can choose the wrong magnetic order, or give one to a crystal that really has none."], "caution": "The crystal's structure or ground state is in some doubt; see the notes after the results.", "structure": {"cell": {"a": 7.77, "c": 6.907}, "sites": [["Li", "18f", 0.0352, 0.2644, 0.6751], ["Os", "3a", 0, 0, 0], ["O", "18f", 0.0563, 0.2245, 0.1624]], "relaxed_in": "r²SCAN", "starting_structure": "a calculated one, made by putting other elements into a structure from the Materials Project or the Crystallography Open Database and relaxing it with the learned potential PET-OMat"}, "values": {"mean_charges_e": {"Li": 0.89, "Os": 2.51, "O": -1.31}, "charges_of_unlike_sites_e": {"O": {"from": -1.36, "to": -1.29}}, "mean_basin_volumes_Å3": {"Li": 3.0, "Os": 9.9, "O": 15.3}}, "ground_state": {"method": "r²SCAN", "program": "our DFT code", "energy_above_hull_meV_per_atom": 0, "magnetic_order": "antiferromagnetic"}, "notes_on_the_results": {"notes": ["The remaining notes are on the crystal's structure and ground state.", "In its magnetic order, a distortion strains the crystal by up to 1.3% and shifts atoms by up to 0.05 Å, which is averaged out in the structure that is given.", "Without a U, the gap in r²SCAN of a compound with moments on an open d shell can be several times too narrow."]}, "run_times": {"this_property": ["Our DFT code, r²SCAN single point with Bader charges (26 atoms, 512 k-points, spin-polarised): 5.5 min on 16 vCPUs (Intel Xeon)."]}}